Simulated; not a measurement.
{"formula": "MgPdPt2O6", "space_group": "Cmmm", "property": "point defect", "of": {"defect": "interstitial Mg"}, "method": {"name": "HSE06 supercell at one k-point, with the atoms held where r²SCAN left them after a search in PBEsol, and corrected for its size", "program": "VASP 6.6.1, with our DFT code for the band gap and the permittivities, and pydefect 0.10.1 for the correction"}, "notes": ["Charges from +2 to 0 were calculated, in a supercell of 80 atoms whose images lie 9.5 Å apart. There, at one mean-value k-point, away from Γ, VASP relaxed seven defect structures with PBEsol, and then, with r²SCAN, the best at each charge that the defect held. A relaxation stops, often at its first step in the second functional, once it is predicted to gain under 4 meV more in the first or 8 meV in the second, and that gain is counted. One that runs out of steps may have up to 50 meV left. The size correction (after Kumagai and Oba) uses a static permittivity of 11.5 to 13.6 by axis.", "VASP then ran HSE06 on three of the defect's structures and on the perfect cell, with the atoms held. Those are the states that were stable in r²SCAN or might become so, and the hybrid hasn't tested any other charge. The valence-band top is the perfect cell's highest level, moved by r²SCAN's step from its k-point to the true top, and the gap of 2.2 eV is HSE06's by our DFT code. These values leave out spin–orbit coupling, which hardly changes the ground state's gap.", "Only its likeliest places were calculated, so a lower one may have been missed. Only the nearest neighbours are listed, so longer bonds may be left out."], "caution": "Some of these results are doubtful; see the notes after them.", "values": {"host_band_gap_eV": 2.17, "stable_charges": [2, 1, 0], "further_charges_may_be_stable": true, "transition_levels": [{"charges": "+2/+1", "above_valence_band_eV": 1.56, "below_conduction_band_eV": 0.61}, {"charges": "+1/0", "above_valence_band_eV": null, "below_conduction_band_eV": null}]}, "structure": {"cell": {"a": 7.079, "b": 9.92, "c": 3.17}, "sites": [["Mg", "2a", 0, 0, 0], ["Pd", "2b", 0.5, 0, 0], ["Pt", "4f", 0.25, 0.25, 0.5], ["O", "4j", 0, 0.1482, 0.5], ["O", "8p", 0.2125, 0.3723, 0]], "relaxed_in": "r²SCAN", "starting_structure": "a calculated one from the Open Quantum Materials Database"}, "ground_state": {"method": "r²SCAN", "program": "our DFT code", "energy_above_hull_meV_per_atom": 0, "magnetic_order": "none"}, "notes_on_the_results": {"notes": ["As the Fermi level rises through the gap, the defect's charge goes from +2 to +1, then 0. (+2/+1) lies 1.56 eV above the valence-band top and 0.61 eV below the conduction-band bottom. (+1/0) isn't settled: at a charge of 0, a further electron may well be held like the one before it, but this method can't show by how much. It isn't known whether the defect can turn negative.", "Counting from the valence-band top, the study from r²SCAN's energies, in the same gap, has (+2/+1) at 1.60 eV; (+1/0) not settled. That study's energy at a charge of +1 isn't plain r²SCAN's, whose self-interaction tends to spread a carrier. The trapped electron's energy is taken from its orbital, as calculated in the same structure without that carrier. Not all of that study's levels are settled.", "At a charge of +2, it has 6 O at 2.07 to 2.10 Å. At a charge of +1, with one unpaired electron and 53% of the atoms' spin on one Pt, it has 6 O at 2.06 to 2.13 Å.", "With self-interaction taken out, the study in r²SCAN traps an electron 0.56 eV from the conduction-band bottom, at a charge of +1. Methods can differ by half an eV or more on such a carrier, even on one structure.", "The remaining notes are on the crystal's structure and ground state.", "In our tests on compounds of Rh, Ir, Pd, Pt or Au with oxygen or a halogen, so narrow a gap in r²SCAN was typically 45 to 65% narrower than HSE06's, which may itself be too wide."], "on_the_method": {"known_error": "This sort of defect wasn't checked systematically, but donors' levels deeper than 0.1 eV were 0.3 eV from measured ones on average, and anion vacancies' 0.5 eV."}}, "run_times": {"this_property": ["Our DFT code, r²SCAN single point (10 atoms, 105 k-points): 7 s on 4 vCPUs (AMD EPYC).", "Our DFT code, HSE06 single point with band energies (10 atoms, 150 k-points, bands at 5 k-points): 94 s on 16 vCPUs (AMD EPYC).", "Our DFT code, r²SCAN single point with band energies (10 atoms, 150 k-points, bands at 4 k-points): 8 s on 4 vCPUs (AMD EPYC).", "Our DFT code, r²SCAN DFPT Γ-point phonons, permittivity and Born charges with their ground state (10 atoms, 240 k-points, further k-points of its own for the field's response): 43 s on 16 vCPUs (AMD EPYC).", "pydefect, finite-size charge corrections, 13 runs: 2 to 4 s each on 4 vCPUs, summing to 34 s.", "Its runs, timed or not, include those on the perfect crystal, and the semilocal search for the defect's structures."]}}